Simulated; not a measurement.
{"formula": "SrSnTeO6", "space_group": "P312", "property": "point defect", "of": {"defect": "Sb on Sn's site"}, "method": {"name": "r²SCAN supercell at one k-point, searched from several starting structures in PBEsol, relaxed in VASP, given its energies by single points in our DFT code, corrected for its size, and set against HSE06's band edges", "program": "VASP 6.6.1 for the supercells' structures, with our DFT code for their energies, our DFT code for the band edges and the permittivity, and pydefect 0.10.1 for the correction", "known_error": "Twenty donors' levels were 0.15 eV from measured ones on average, but the seven deeper than 0.1 eV were 0.4 off and the worst 1.4; formation energies were 0.5 eV off for Schottky and Frenkel pairs, nearly all in halides, and a like calculation of neutral oxygen vacancies was 0.8 eV off. All those tests but the oxygen vacancies' had VASP's energies for the supercells, and not our DFT code's. The cells weren't relaxed again in our DFT code, which would usually change the energies only slightly."}, "notes": ["Charges from +1 to −1 were calculated, in a supercell of 72 atoms whose images lie 10.6 Å apart. There, at one mean-value k-point, away from Γ, VASP relaxed eleven defect structures with PBEsol, and then, with r²SCAN, the best at each charge that the defect held. A relaxation stops, often at its first step in the second functional, once it is predicted to gain under 4 meV more in the first or 8 meV in the second, and that gain is counted. One that runs out of steps may have up to 50 meV left. The size correction (after Kumagai and Oba) uses a static permittivity of 7.1 to 9.5 by axis.", "The remaining notes are on the crystal's structure and ground state.", "The gap in r²SCAN is typically 20 to 30% too narrow, by our tests."], "caution": "Some of these results are doubtful; see the notes after them.", "values": {"host_band_gap_eV": 4.59, "stable_charges": [1, 0], "further_charges_may_be_stable": true, "transition_levels": [{"charges": "+1/0", "above_valence_band_eV": null, "below_conduction_band_eV": null}], "formation_energy_with_fermi_level_at_valence_band_top_eV": {"+1": -2.8, "0": null, "-1": 5.79}, "formation_energy_with_fermi_level_in_mid_gap_eV": -0.5, "growth_for_these_energies": {"favours_the_defect": "most", "chemical_potentials_from_elements_at_0_K_eV": {"Sb": -2.94, "Sn": -3.66}, "in_equilibrium_with": ["solid SrTeO₄ from the Materials Project", "solid SrSb₂O₆ from the Materials Project", "solid SrTe₃O₈ from the Materials Project"]}, "unpaired_electrons": {"+1": 0, "0": 1}}, "structure": {"cell": {"a": 5.319, "c": 5.368}, "sites": [["Sr", "1a", 0, 0, 0], ["Sn", "1d", "1/3", "2/3", 0.5], ["Te", "1f", "2/3", "1/3", 0.5], ["O", "6l", 0.3847, 0.0186, 0.705]], "relaxed_in": "r²SCAN", "starting_structure": "a calculated one, made by putting other elements into a structure from the Materials Project or the Crystallography Open Database and relaxing it with the learned potential PET-OMat"}, "ground_state": {"method": "r²SCAN", "program": "our DFT code", "energy_above_hull_meV_per_atom": 0, "magnetic_order": "none"}, "notes_on_the_results": {"notes": ["Aligned by the mean electrostatic potential, HSE06's valence-band top lies 0.84 eV below r²SCAN's, and its conduction-band bottom 0.29 eV above r²SCAN's, whose gap is 3.46 eV with the supercell's settings. These values leave out spin–orbit coupling, which hardly changes the ground state's gap. Unless it is said below, a deep level stays put while those edges move, so its depth changes by that edge's shift.", "The formation energies and levels are from single points in our DFT code with r²SCAN, at the same k-point, on the structures that VASP relaxed: the perfect cell's and the defect's at charges of +1, 0 and −1, and also as the trapped electron distorts it. The elements' energies are our DFT code's too, as the chemical potentials are. The structures, the spins, the orbitals that decide which states count and the relaxation that follows a capture are VASP's. So are r²SCAN's own gap and band edges above.", "It isn't known whether the defect can turn negative.", "At a charge of +1, it has 6 O at 2.01 Å, where Sn had 6 O at 2.07 Å. At a charge of 0 the defect has the localised electron. 26% of its orbital is on one Te, with 65% in all on six O nearby. The Te's 6 bonds to O, of 1.92 to 1.97 Å, lengthen by between 0.07 and 0.18 Å.", "At a charge of −1 it or the atoms near it can rearrange, but the best such structure that was found misses being stable by 0.59 eV where it comes nearest: it has 6 O at 2.13 to 2.32 Å, where Sn had 6 O at 2.07 Å, and lies 0.3 Å off the site.", "The following capture's numbers are only for information, and aren't settled, since the energy of one of its two charges isn't. At a charge of 0 the defect can capture a hole from the valence-band top, which frees 3.41 eV. The atoms then move, by 1.9 amu^½ Å in mass-weighted distance, and give 1.50 eV to phonons, so the emission peaks at 1.91 eV. Of that relaxation, 0.37 eV is the correction for the cell's size, mostly for the ions' polarisation beyond it. The motion and its forces are only those within the cell. By the forces that set off that motion, the phonons' mean energy is 65 meV, and so the Huang–Rhys factor is 23. That makes the band 0.74 eV wide at half its height in the cold, and 0.80 eV at 300 K. The two states' parabolas cross 0.60 eV up, which is the classical barrier to capture without light. Any error in HSE06's gap passes into these energies.", "At a charge of 0 the electron is loosely trapped. In our tests such ones came out up to 1.1 eV deeper than in HSE06, so that charge's energy and levels aren't settled.", "These numbers aren't settled, and are only for information. With the Fermi level at the valence-band top, the formation energy came out at 0.61 eV at a charge of 0. A localised carrier's energy is from an orbital of the distorted cell without it, and moves with its band edge from r²SCAN to HSE06. Counted from the valence-band top, the runs put the level (+1/0) at 3.41 eV.", "O₂ is taken as no richer than at 1000 K and 1 bar, and all else is at 0 K. With the Fermi level less than 2.80 eV above the valence-band top its energy is below zero, so it would form until it had pushed the Fermi level back.", "Only the nearest neighbours are listed, so longer bonds may be left out. HSE06 often makes so wide a gap too narrow, by a few tenths of an eV or, in the widest, by over 2 eV, so levels may lie further from one edge or both than is given, and one just inside the true gap may be missed. The edges' error also passes into the formation energies of charged states, and of those with a shallow or localised carrier."]}, "run_times": {"this_property": ["Our DFT code, r²SCAN single point, 6 runs: from 8 s (9 atoms, 81 k-points) to 95 s (72 atoms, 1 k-point, spin-polarised) on 4 vCPUs, summing to 4.8 min.", "Our DFT code, HSE06 single point with band energies (9 atoms, 4×4×4 k-mesh, bands at 1 k-point): 14 s on 16 vCPUs (Intel Xeon).", "Our DFT code, r²SCAN single point with band energies, 2 runs (9 atoms, 6×6×6 k-mesh): 16 s (bands at 4 k-points) and 26 s (bands at 18 k-points) on 4 vCPUs (Intel Xeon).", "Our DFT code, r²SCAN DFPT Γ-point phonons, permittivity and Born charges with their ground state (9 atoms, 81 k-points, further k-points of its own for the field's response): 53 s on 4 vCPUs (Intel Xeon 6975P-C).", "pydefect, finite-size charge corrections, 15 runs: 2 to 4 s each on 4 vCPUs, summing to 41 s.", "Its runs, timed or not, include those on the perfect crystal, and any on an element, but not those behind its hull of competing phases."]}}